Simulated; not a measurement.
{"formula": "Ag2SnGeS4", "space_group": "Pmn2_1", "property": "point defect", "of": {"defect": "Sn on Ge's site"}, "method": {"name": "HSE06 supercell at one k-point, with the atoms held where r²SCAN left them after a search in PBEsol, and corrected for its size", "program": "VASP 6.6.1, with our DFT code for the band gap and the permittivities, our DFT code for the step to the valence-band top, and pydefect 0.10.1 for the correction", "known_error": "This sort of defect wasn't checked systematically, but donors' levels deeper than 0.1 eV were 0.3 eV from measured ones on average, and anion vacancies' 0.5 eV. Any check of this hybrid's levels against measurement, here or in the notes, used r²SCAN's step from the supercell's highest filled level to the valence-band top. None was repeated with the hybrid's own step, which is used here. That step is calculated in our DFT code, and is taken to be the same in VASP."}, "notes": ["Charges from +2 to −2 were calculated, in a supercell of 64 atoms whose images lie 12.5 Å apart. There, at one mean-value k-point, away from Γ, VASP relaxed 19 defect structures with PBEsol, and then, with r²SCAN, the best at each charge that the defect held. A relaxation stops, often at its first step in the second functional, once it is predicted to gain under 4 meV more in the first or 8 meV in the second, and that gain is counted. One that runs out of steps may have up to 50 meV left. The size correction (after Kumagai and Oba) uses a static permittivity of 10 to 25 by axis.", "An electron that might trap itself beside it wasn't sought. Only the nearest neighbours are listed, so longer bonds may be left out.", "The remaining notes are on the crystal's structure and ground state.", "r²SCAN puts Cu's and Ag's filled d levels too high, so such a compound's gap is typically 0.6 to 1.1 eV too narrow, and can close."], "structure": {"cell": {"a": 9.177, "b": 6.549, "c": 6.229}, "sites": [["Ag", "4b", 0.2464, 0.2007, 0], ["Sn", "2a", 0, 0.7357, 0.0324], ["Ge", "2a", 0, 0.3385, 0.4964], ["S", "2a", 0, 0.347, 0.1324], ["S", "2a", 0, 0.663, 0.6123], ["S", "4b", 0.2037, 0.1863, 0.5945]], "relaxed_in": "r²SCAN", "starting_structure": "a calculated one from the Alexandria database"}, "values": {"host_band_gap_eV": 2.19, "stable_charges": [0, -2], "transition_levels": [{"charges": "0/-2", "above_valence_band_eV": 1.89, "below_conduction_band_eV": 0.3}]}, "ground_state": {"method": "r²SCAN", "program": "our DFT code", "energy_above_hull_meV_per_atom": 11, "magnetic_order": "none"}, "notes_on_the_results": {"notes": ["VASP then ran HSE06 on three of the defect's structures and on the perfect cell, with the atoms held. Those are the states that were stable in r²SCAN or might become so, and the hybrid hasn't tested any other charge. The valence-band top is the perfect cell's highest level, moved by HSE06's own step from its k-point to the true top, and the gap of 2.2 eV is HSE06's by our DFT code. These values leave out spin–orbit coupling, which narrows the ground state's gap by 0.02 eV. The step from the perfect cell's highest filled level to the valence-band top is 0.41 eV, by two HSE06 runs in our DFT code on r²SCAN's structures: the perfect supercell at its one k-point, and the crystal's own cell on a k-mesh. Having only one k-point shifts that level, usually downwards through the exact exchange, and counting the step from it cancels that error.", "As the Fermi level rises through the gap, the defect's charge goes from 0 to −2. (0/−2) lies 1.89 eV above the valence-band top and 0.30 eV below the conduction-band bottom. It takes more than one electron at once (negative U), and there the charge −1 lies 0.32 eV higher. No positive state was found to be stable in the gap.", "Counting from the valence-band top, the study from r²SCAN's energies, in the same gap, has (0/−2) at 1.83 eV.", "At a charge of 0, it has 4 S at 2.37 to 2.44 Å, where Ge had 4 S at 2.21 to 2.27 Å. At a charge of −2, it has 3 S at 2.54 Å, where Ge had 4 S at 2.21 to 2.27 Å (of which 1 S is now 3.10 Å away), and lies 0.5 Å off the site, and one S atom has moved 1.2 Å away from the defect's site."]}, "run_times": {"this_property": ["Our DFT code, r²SCAN single point (16 atoms, 24 k-points): 12 s on 4 vCPUs (AMD EPYC).", "Our DFT code, HSE06 single point with band energies (16 atoms, 24 k-points, bands at 9 k-points): 3.4 min on 16 vCPUs (AMD EPYC).", "Our DFT code, r²SCAN single point with band energies (16 atoms, 64 k-points, bands at 4 k-points): 21 s on 4 vCPUs (Intel Xeon).", "Our DFT code, r²SCAN DFPT Γ-point phonons, permittivity and Born charges with their ground state (16 atoms, 36 k-points, 567-point k-mesh for the density and further k-points of its own for the field's response): 5.6 min on 16 vCPUs (AMD EPYC).", "pydefect, finite-size charge corrections, 20 runs: 2 to 3 s each on 4 vCPUs (AMD EPYC), summing to 43 s.", "Our DFT code, HSE06 single point of the perfect supercell for the step to the valence-band top (64 atoms, 1 k-point): 39 s on 16 vCPUs (Intel Xeon).", "Our DFT code, HSE06 single point with band edges for the step to the valence-band top (16 atoms, 48 k-points): 47 s on 16 vCPUs (Intel Xeon).", "Its runs, timed or not, include those on the perfect crystal, and the semilocal search for the defect's structures."]}}